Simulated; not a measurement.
{"material": "amorphous SiO₂/largely crystalline HfO₂ with an oxide layer of 50% Dy and 50% Pr", "family": "dipole layers between amorphous silica and largely crystalline hafnia", "design": {"dopant": "Pr", "codopant": "Dy", "share": 50}, "added_cations_1e14_per_cm2": {"Dy": 3.63, "Pr": 3.63}, "method": "Learned potentials made this structure. NEP89 quenched the two films, and PET-MAD relaxed them, and then, with every mass set to 25 u, melted the middle of the stack at 5000 K, held it at 3200 K for 4.5 ps, cooled it to 1400 K in 9 ps and then to 100 K, and relaxed it. r²SCAN in our DFT code at 500 eV (PAW, Γ point, dipole correction) then relaxed it for up to 12 steps, towards 0.12 eV/Å. Atoms tagged 0 stayed where the potentials put them, and those tagged 2 moved as one body. The undoped stacks' and crystalline oxides' values were calculated beforehand in our DFT code, with the same PAW files. A threshold shift is the vacuum step of a blank, which is the same stack with a layer of HfO₂, less this stack's. The learned potential is poor for open 4f shells, so it melted Y in place of Dy, and only the DFT relaxation tells the two apart. There Dy is trivalent, with its 4f electrons held in the core, so their levels are left out of the gap. The learned potential is poor for open 4f shells, so it melted La in place of Pr, and only the DFT relaxation tells the two apart. There Pr is trivalent, with its 4f electrons held in the core, so their levels are left out of the gap.", "check_against_measurements": "This method missed its check: for six elements, differences between mean shifts were 0.32 V off, where 0.25 was allowed and predicting no change gives 0.44. That supports a large change's direction, and not its size. The other quantities are unchecked. Measured with Dy alone, in other stacks: about −0.25 V from a 1 nm cap, of which an unknown share reached the interface (Van Elshocht et al., Journal of Vacuum Science and Technology B 27, 209, 2009). No measured shift was compared for Pr.", "limits": "There is no silicon channel, gate metal or fixed charge, and the layer was put at the interface by hand. The potentials have no explicit long-range electrostatics. PET-MAD's energies favour large dipoles more than r²SCAN's do, so it probably exaggerates differences between layers. The slab's free faces can set its gap. The melt's height is fixed by an assumed volume for each oxide, which the added thickness mostly repeats.", "note": "This is one small glass. Its step scatters from glass to glass by 0.6 to 1.2 V, depending on the layer, so only the mean of many is a prediction. A state's shares are as our DFT code divides it among the atoms, and another division would give other shares.", "caution": "Some of these results are doubtful; see the notes after them.", "zero_of_the_shifts": "The blank only adds HfO₂ to HfO₂, which should shift nothing, yet its vacuum step lies 0.26 ± 0.05 V from that of the stack with no layer, for an unknown cause. So the zero of these shifts is unsure by about that much, and those from the blank were mostly more negative than the measured ones.", "threshold_shift_of_all_cells_V": {"mean": -0.549, "standard_error": 0.068, "cells": 128, "mean_from_the_stack_with_no_layer": -0.284}, "r2SCAN": {"vacuum_step_hafnia_less_silica_eV": -1.39, "slab_gap_eV": 3.611, "highest_filled_state_shares": {"O": 0.95, "Si": 0.02, "Hf": 0.01, "Pr": 0.0, "Dy": 0.02}, "lowest_empty_state_shares": {"O": 0.38, "Si": 0.0, "Hf": 0.62, "Pr": 0.0, "Dy": 0.0}, "threshold_shift_V": -0.285, "largest_force_left_eV_per_angstrom": 0.071, "dopants": {"Dy": {"effective_coordination_number": 5.27, "oxygen_bond_angstrom": 2.254, "share_of_its_oxygens_on_Si": 0.65, "share_of_its_oxygens_on_Hf": 0.45}, "Pr": {"effective_coordination_number": 4.89, "oxygen_bond_angstrom": 2.387, "share_of_its_oxygens_on_Si": 0.42, "share_of_its_oxygens_on_Hf": 0.63}}, "Si_O_Si_bridges": 40, "oxygens_on_one_Si": 16, "O_O_bonds": 0}, "structure_from_the_learned_potentials": {"cell_angstrom": [10.5, 10.5, 29.0], "elements": "O O O Si O O O Si Si Si O O O O Si O O O O O O O O O O Si Si O O O Si Si O Si O O Si O O O Si Si Si O Si O O Si O O O O O O O O Si O Si O O Si Si O Si O Si Si O Si O O O Hf O O Hf O O Hf O O O Hf O O Hf Hf Hf O O Hf Hf O O O Hf Hf O O O O O O O Hf O Hf Hf Hf O O O O O O O Hf O O Hf O O Hf O Hf O O O Hf Hf O Hf O O O O O O O O Hf Hf O Pr O Pr O Pr O O Dy O O Dy O Dy O O Pr Dy O O O", "tags": "10011101101011011000001010011010111000100000101001110010001011000011011122122111111212222111221121222212211112121222111122112111111121211222212111111111111111111111", "positions_angstrom": [[5.89, 9.513, 12.438], [8.244, 7.063, 5.001], [1.873, 1.411, 6.82], [5.48, 2.431, 14.943], [1.714, 2.756, 16.017], [2.64, 6.237, 9.891], [1.326, 9.439, 7.089], [7.185, 6.256, 10.684], [9.71, 2.638, 9.459], [7.905, 9.722, 8.296], [3.891, 3.915, 10.35], [9.821, 8.393, 6.279], [8.566, 6.994, 11.114], [5.533, 1.01, 14.087], [4.308, 3.884, 6.21], [1.02, 8.234, 11.309], [1.421, 4.737, 11.348], [9.495, 9.501, 8.626], [7.973, 9.884, 5.086], [5.726, 4.216, 5.486], [7.394, 2.097, 5.353], [3.8, 10.243, 7.314], [3.695, 8.371, 11.767], [7.485, 3.846, 7.403], [7.344, 5.907, 9.075], [7.238, 3.66, 5.79], [0.405, 1.994, 6.57], [6.424, 1.374, 11.604], [5.95, 7.321, 10.93], [1.698, 5.361, 7.556], [10.393, 7.459, 15.319], [2.68, 9.256, 7.937], [1.632, 2.666, 12.977], [2.396, 9.12, 11.15], [8.491, 1.723, 9.984], [7.784, 0.582, 7.416], [1.443, 4.853, 6.026], [3.001, 4.612, 5.515], [3.728, 5.556, 12.357], [8.394, 4.509, 5.011], [8.338, 4.94, 8.261], [3.43, 1.327, 7.21], [1.965, 6.646, 8.495], [0.536, 7.417, 8.552], [5.241, 8.063, 12.19], [4.382, 4.26, 7.813], [9.346, 4.208, 9.306], [0.031, 8.687, 7.682], [7.431, 8.528, 7.258], [2.506, 9.546, 9.547], [2.049, 10.446, 12.023], [6.85, 3.254, 14.719], [0.649, 3.451, 5.933], [0.347, 5.81, 5.222], [6.988, 10.238, 9.563], [4.195, 2.248, 6.122], [9.213, 5.822, 5.538], [9.158, 5.789, 7.164], [3.018, 5.123, 11.023], [9.852, 1.128, 5.689], [9.5, 2.2, 15.696], [6.912, 1.35, 10.069], [8.248, 0.815, 5.862], [3.086, 7.684, 7.877], [8.273, 8.459, 5.843], [10.147, 2.132, 7.965], [0.638, 3.471, 12.059], [4.598, 3.224, 9.082], [3.798, 1.894, 8.682], [6.518, 0.393, 12.91], [4.983, 2.085, 16.446], [5.552, 7.271, 13.596], [9.147, 0.968, 21.723], [5.224, 9.804, 22.424], [7.146, 6.893, 21.039], [3.95, 2.662, 23.621], [5.423, 6.125, 22.111], [9.985, 4.265, 12.895], [9.472, 7.837, 21.322], [2.823, 4.439, 19.746], [9.62, 0.433, 17.548], [5.519, 5.943, 16.036], [4.152, 9.687, 19.516], [2.843, 7.687, 23.368], [6.942, 7.346, 18.084], [1.055, 4.338, 21.928], [5.317, 2.592, 22.081], [7.777, 0.925, 23.259], [0.386, 6.334, 21.911], [7.633, 5.725, 14.022], [6.891, 4.476, 18.313], [8.281, 0.822, 19.198], [2.603, 4.34, 23.231], [3.404, 9.642, 23.816], [9.001, 3.811, 21.447], [9.638, 9.806, 19.773], [10.485, 2.536, 22.188], [2.814, 0.805, 19.722], [6.022, 8.073, 22.913], [6.872, 5.912, 23.608], [3.809, 4.245, 21.586], [6.338, 4.31, 21.704], [4.544, 2.034, 19.598], [8.737, 9.446, 23.222], [1.149, 8.282, 22.458], [6.95, 7.102, 15.233], [9.069, 6.624, 15.937], [5.782, 2.696, 18.254], [8.624, 4.023, 19.368], [7.998, 7.546, 22.783], [1.588, 7.664, 18.252], [9.146, 2.595, 23.741], [7.255, 2.48, 19.771], [1.472, 2.67, 23.793], [1.574, 6.096, 23.672], [1.127, 0.679, 22.253], [9.786, 2.372, 19.212], [8.242, 7.878, 19.548], [4.193, 4.263, 18.083], [1.625, 4.79, 18.131], [10.234, 9.775, 21.66], [3.877, 7.715, 21.71], [7.157, 9.585, 19.547], [5.458, 6.004, 18.107], [6.161, 10.482, 23.999], [3.132, 7.842, 19.604], [4.281, 3.353, 14.322], [1.636, 9.566, 20.074], [0.223, 0.268, 14.032], [0.115, 6.115, 17.812], [0.185, 2.315, 17.278], [6.973, 1.045, 17.691], [7.909, 4.238, 23.106], [0.157, 8.908, 16.048], [6.44, 0.863, 21.694], [1.927, 6.232, 20.476], [9.554, 5.816, 19.624], [6.671, 2.677, 23.589], [9.302, 5.971, 23.119], [3.827, 0.865, 21.745], [4.028, 5.953, 23.63], [0.521, 9.426, 18.204], [2.702, 1.061, 23.392], [1.985, 2.617, 20.136], [10.155, 10.151, 12.072], [6.067, 2.548, 9.362], [5.714, 9.494, 17.656], [8.061, 0.234, 13.336], [2.319, 1.095, 14.229], [7.183, 9.042, 15.708], [4.533, 6.102, 19.948], [10.351, 6.456, 11.995], [1.003, 6.308, 15.8], [10.199, 7.71, 13.742], [8.975, 0.03, 15.414], [6.808, 4.892, 11.43], [5.693, 4.914, 13.214], [9.624, 4.248, 17.396], [1.718, 0.702, 17.972], [2.91, 4.633, 15.994], [8.868, 4.213, 14.986], [9.612, 7.906, 18.148], [0.196, 2.506, 10.764], [4.209, 7.61, 17.871]]}, "structure_after_r2SCAN": {"cell_angstrom": [10.5, 10.5, 29.0], "elements": "O O O Si O O O Si Si Si O O O O Si O O O O O O O O O O Si Si O O O Si Si O Si O O Si O O O Si Si Si O Si O O Si O O O O O O O O Si O Si O O Si Si O Si O Si Si O Si O O O Hf O O Hf O O Hf O O O Hf O O Hf Hf Hf O O Hf Hf O O O Hf Hf O O O O O O O Hf O Hf Hf Hf O O O O O O O Hf O O Hf O O Hf O Hf O O O Hf Hf O Hf O O O O O O O O Hf Hf O Pr O Pr O Pr O O Dy O O Dy O Dy O O Pr Dy O O O", "tags": "10011101101011011000001010011010111000100000101001110010001011000011011122122111111212222111221121222212211112121222111122112111111121211222212111111111111111111111", "positions_angstrom": [[5.915, 9.438, 12.115], [8.244, 7.063, 5.001], [1.873, 1.411, 6.82], [5.393, 2.165, 14.794], [1.674, 2.692, 15.712], [2.659, 6.24, 9.883], [1.326, 9.439, 7.089], [7.04, 6.205, 10.57], [9.684, 2.627, 9.445], [7.905, 9.722, 8.296], [3.878, 3.914, 10.356], [9.821, 8.393, 6.279], [8.412, 6.958, 11.0], [5.513, 0.786, 13.896], [4.308, 3.884, 6.21], [0.992, 8.201, 11.211], [1.316, 4.698, 11.13], [9.495, 9.501, 8.626], [7.973, 9.884, 5.086], [5.726, 4.216, 5.486], [7.394, 2.097, 5.353], [3.8, 10.243, 7.314], [3.633, 8.318, 11.723], [7.485, 3.846, 7.403], [7.269, 5.877, 8.98], [7.238, 3.66, 5.79], [0.405, 1.994, 6.57], [6.3, 1.401, 11.489], [5.779, 7.243, 10.699], [1.698, 5.361, 7.556], [10.292, 7.416, 14.939], [2.68, 9.256, 7.937], [1.724, 2.83, 12.883], [2.366, 9.089, 11.095], [8.452, 1.723, 9.943], [7.784, 0.582, 7.416], [1.443, 4.853, 6.026], [3.001, 4.612, 5.515], [3.51, 5.445, 12.435], [8.394, 4.509, 5.011], [8.338, 4.94, 8.261], [3.43, 1.327, 7.21], [1.965, 6.646, 8.495], [0.536, 7.417, 8.552], [5.202, 8.009, 12.004], [4.382, 4.26, 7.813], [9.336, 4.212, 9.325], [0.031, 8.687, 7.682], [7.431, 8.528, 7.258], [2.493, 9.564, 9.521], [2.04, 10.43, 11.932], [6.737, 3.053, 14.765], [0.649, 3.451, 5.933], [0.347, 5.81, 5.222], [6.968, 10.24, 9.533], [4.195, 2.248, 6.122], [9.213, 5.822, 5.538], [9.158, 5.789, 7.164], [2.935, 5.084, 11.004], [9.852, 1.128, 5.689], [9.465, 2.129, 15.412], [6.871, 1.365, 9.986], [8.248, 0.815, 5.862], [3.086, 7.684, 7.877], [8.273, 8.459, 5.843], [10.147, 2.132, 7.965], [0.62, 3.454, 11.966], [4.586, 3.236, 9.078], [3.798, 1.894, 8.682], [6.492, 0.299, 12.672], [4.797, 1.597, 16.213], [5.559, 7.214, 13.371], [8.941, 0.83, 21.219], [5.017, 9.667, 21.92], [6.931, 6.762, 20.505], [3.743, 2.524, 23.117], [5.216, 5.988, 21.607], [9.941, 4.247, 12.758], [9.246, 7.722, 20.815], [2.757, 4.358, 19.192], [9.615, 0.369, 17.188], [5.292, 5.775, 15.557], [4.14, 9.609, 19.086], [2.637, 7.55, 22.864], [6.882, 7.166, 17.391], [0.849, 4.2, 21.424], [5.11, 2.454, 21.577], [7.571, 0.788, 22.755], [0.179, 6.197, 21.407], [7.517, 5.568, 13.875], [6.807, 4.404, 17.873], [8.229, 0.724, 18.77], [2.397, 4.203, 22.727], [3.198, 9.505, 23.312], [8.811, 3.704, 20.98], [9.578, 9.723, 19.297], [10.278, 2.398, 21.684], [2.784, 0.699, 19.198], [5.816, 7.936, 22.409], [6.665, 5.775, 23.104], [3.603, 4.108, 21.082], [6.131, 4.173, 21.2], [4.536, 2.003, 19.258], [8.531, 9.309, 22.718], [0.942, 8.145, 21.954], [6.917, 7.008, 15.063], [9.047, 6.537, 15.634], [5.724, 2.597, 17.835], [8.535, 3.924, 18.919], [7.792, 7.409, 22.279], [1.548, 7.582, 17.734], [8.939, 2.457, 23.237], [7.181, 2.38, 19.308], [1.266, 2.533, 23.289], [1.367, 5.959, 23.168], [0.921, 0.542, 21.749], [9.732, 2.28, 18.885], [8.063, 7.702, 19.017], [4.144, 4.105, 17.531], [1.634, 4.803, 17.571], [10.028, 9.638, 21.156], [3.67, 7.578, 21.206], [7.089, 9.444, 18.984], [5.312, 5.872, 17.595], [5.954, 10.344, 23.495], [3.036, 7.763, 19.115], [4.232, 3.103, 14.144], [1.622, 9.465, 19.571], [0.2, 0.276, 13.873], [0.064, 6.047, 17.408], [0.196, 2.21, 16.953], [7.005, 0.989, 17.219], [7.703, 4.101, 22.602], [0.055, 8.832, 15.695], [6.234, 0.726, 21.19], [1.759, 6.125, 19.97], [9.485, 5.697, 19.22], [6.464, 2.54, 23.085], [9.095, 5.834, 22.615], [3.62, 0.728, 21.241], [3.822, 5.816, 23.126], [0.47, 9.334, 17.757], [2.496, 0.924, 22.888], [1.92, 2.523, 19.433], [10.129, 10.092, 11.912], [6.069, 2.578, 9.273], [5.629, 9.511, 17.153], [8.053, 0.211, 13.026], [2.326, 1.078, 14.041], [7.128, 8.983, 15.314], [4.363, 5.943, 19.427], [10.24, 6.415, 11.762], [0.936, 6.273, 15.28], [9.945, 7.774, 13.412], [8.899, -0.001, 15.119], [6.648, 4.856, 11.328], [5.573, 4.82, 13.158], [9.602, 4.16, 17.037], [1.717, 0.531, 17.436], [2.774, 4.632, 15.423], [8.798, 4.1, 14.792], [9.562, 7.8, 17.792], [0.168, 2.413, 10.741], [4.18, 7.565, 17.425]]}, "notes_on_the_results": {"known_limit": "Where our DFT code holds a lanthanide's 4f shell in the core, it uses pslibrary's PAW files with an added f projector. That projector was set by agreement with VASP, so a repeat in VASP isn't wholly independent. "}, "run_times": ["melt and quench of 2 cells with the learned potential PET-MAD, 64 runs (164 atoms): 3,172 to 6,674 s each on 4 vCPUs (AMD EPYC, Intel Xeon).", "r²SCAN relaxation in our DFT code, 128 runs (164 atoms): 151 to 1,107 s each on 16 vCPUs (AMD EPYC, Intel Xeon).", "HSE06 single point in our DFT code, 4 runs (164 atoms): 592 to 872 s each on 16 vCPUs (AMD EPYC, Intel Xeon)."]}